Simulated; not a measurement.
{"formula": "Ag2BiO3", "space_group": "Pnn2", "property": "point defect", "of": {"defect": "F on O's site", "site": ["O", "4c", 0.1085, 0.7139, 0.5075]}, "method": {"name": "HSE06 supercell at one k-point, with the atoms held where r²SCAN left them after a search in PBEsol, and corrected for its size", "program": "VASP 6.6.1, with our DFT code for the band gap and the permittivities, and pydefect 0.10.1 for the correction"}, "notes": ["Only the nearest neighbours are listed, so longer bonds may be left out.", "The remaining notes are on the crystal's structure and ground state.", "r²SCAN puts Cu's and Ag's filled d levels too high, so such a compound's gap is typically 0.8 to 1.5 eV too narrow, and can close."], "caution": "Some of these results are doubtful; see the notes after them.", "structure": {"cell": {"a": 6.041, "b": 6.302, "c": 9.595}, "sites": [["Ag", "4c", 0.0278, 0.2532, 0], ["Ag", "4c", 0.2467, 0.0011, 0.2569], ["Bi", "2a", 0, 0, 0.6459], ["Bi", "2b", 0, 0.5, 0.3554], ["O", "4c", 0.1085, 0.7139, 0.5075], ["O", "4c", 0.1738, 0.6844, 0.1968], ["O", "4c", 0.1969, 0.8214, 0.8186]], "relaxed_in": "r²SCAN", "starting_structure": "a measured one from the Crystallography Open Database"}, "values": {"host_band_gap_eV": 1.58, "stable_charges": null, "transition_levels": [{"charges": "+1/-1", "above_valence_band_eV": null, "below_conduction_band_eV": null}]}, "ground_state": {"method": "r²SCAN", "program": "our DFT code", "energy_above_hull_meV_per_atom": 0, "magnetic_order": "none"}, "notes_on_the_results": {"notes": ["Charges from +1 to −1 were calculated, in a supercell of 96 atoms whose images lie 12.1 Å apart. There, at one mean-value k-point, away from Γ, VASP relaxed 13 defect structures with PBEsol, and then, with r²SCAN, the best at each charge that the defect held. A relaxation stops, often at its first step in the second functional, once it is predicted to gain under 4 meV more in the first or 8 meV in the second, and that gain is counted. One that runs out of steps may have up to 50 meV left. The size correction (after Kumagai and Oba) uses a static permittivity of 20 to 23 by axis. Of three sites it is on the one that is lowest at a charge of +1, by 0.25 and 0.34 eV in PBEsol. Its other charges were started only there, and on another site its levels may differ.", "VASP then ran HSE06 on two of the defect's structures and on the perfect cell, with the atoms held. Those are the states that were stable in r²SCAN or might become so, and the hybrid hasn't tested any other charge. The valence-band top is the perfect cell's highest level, moved by r²SCAN's step from its k-point to the true top, and the gap of 1.6 eV is HSE06's by our DFT code. These values leave out spin–orbit coupling, which narrows the ground state's gap by 0.04 eV.", "As the Fermi level rises through the gap, the defect's charge seems to go from +1 to −1. (+1/−1) isn't settled: at a charge of 0, not every starting structure settled in the search for a distortion that traps its hole. Whatever that state's energy, the charges +1 and −1 cross 0.70 eV above the valence-band top and 0.88 eV below the conduction-band bottom, so the acceptor level is at least that deep. The charge of +1 may not be stable at all, since the state at a charge of 0 may lie lower.", "Counting from the valence-band top, the study from r²SCAN's energies, in the same gap, has (+1/−1) unsettled at 0.75 eV.", "At a charge of +1, it has 2 Bi at 2.21 to 2.55 Å and 1 Ag at 2.40 Å, where O had 2 Bi at 2.09 to 2.33 Å and 1 Ag at 2.21 Å. At a charge of −1, it has 2 Ag at 2.30 to 2.54 Å and 2 Bi at 2.47 Å, where O had 2 Bi at 2.09 to 2.33 Å and 1 Ag at 2.21 Å, and lies 0.6 Å off the site.", "Not every starting structure settled in the search for a distortion that traps a hole at a charge of −1, so a lower state at a charge of 0 may have been missed."], "on_the_method": {"known_error": "Twenty donors' levels were 0.13 eV from measured ones on average, but the eight deeper than 0.1 eV were 0.3 off and the worst 1.2."}}, "run_times": {"this_property": ["Our DFT code, r²SCAN single point (24 atoms, 24 k-points): 17 s on 4 vCPUs (AMD EPYC).", "Our DFT code, HSE06 single point with band energies (24 atoms, 54 k-points, bands at 4 k-points): 5.7 min on 16 vCPUs (AMD EPYC).", "Our DFT code, r²SCAN single point with band energies (24 atoms, 75 k-points, bands at 4 k-points): 41 s on 4 vCPUs (AMD EPYC).", "Our DFT code, r²SCAN DFPT Γ-point phonons, permittivity and Born charges with their ground state (24 atoms, 72 k-points, further k-points of its own for the field's response): 3.7 min on 16 vCPUs (AMD EPYC).", "pydefect, finite-size charge corrections, 14 runs: 2 to 4 s each on 4 vCPUs (AMD EPYC), summing to 37 s.", "Its runs, timed or not, include those on the perfect crystal, and the semilocal search for the defect's structures."]}}